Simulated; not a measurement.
{"formula": "Mn2PS6", "space_group": "P-31m", "property": "refractive index and optical absorption", "method": {"name": "r²SCAN+rVV10 by independent particles, moved to HSE06's gap, without excitons, local fields, phonons or spin–orbit coupling", "program": "dft", "known_error": "We have no test on magnets, and in our tests on 54 other crystals with direct gaps over 1.2 eV, it missed the refractive index measured below the gap by 3% on average."}, "notes": ["In a magnet one shift for all transitions is crude, and those within an ion's own shell, which colour many such crystals, are missing. Local fields would lower the index and the absorption most for light polarised perpendicular to its layers. In our tests on four layered semiconductors, that index less the one within the layers was 0.2 to 0.6 too high, so a large birefringence may be half the real one, and a small one many times too small or of the wrong sign.", "HSE06 can hold up moments and open a false gap in a compound that is really a metal, as many with one d electron or a mixed valence are.", "The onsets share the error of HSE06's gap. In our tests on 44 magnetic insulators of 3d metals, HSE06 missed the measured gap, mostly an edge of absorption, by 0.7 eV on average, and was usually too wide.", "The remaining notes are on the crystal's structure and ground state.", "Without a U, the gap in r²SCAN+rVV10 of a compound with moments on an open d shell can be several times too narrow.", "r²SCAN+rVV10 can choose the wrong magnetic order, or give one to a crystal that really has none."], "values": {"refractive_index_at_long_wavelengths": 4.88, "electronic_permittivity": 23.8, "refractive_index_at_589_nm": 3.73, "refractive_index_at_589_nm_by_polarisation": {"across c": 3.83, "along c": 3.63}, "birefringence_at_long_wavelengths": 2.271, "birefringence_at_589_nm": 0.195, "abbe_number": null, "onset_of_direct_absorption_at_1_per_μm_eV": 0.37, "onset_above_band_gap_eV": 0.15, "onset_of_direct_absorption_at_10_per_μm_eV": 0.55, "direct_absorption_at_589_nm_per_μm": 36, "efficiency_of_an_ideal_solar_cell_0.5_μm_thick_by_direct_absorption_percent": 1.8}, "structure": {"cell": {"a": 5.755, "c": 5.648}, "sites": [["Mn", "2c", "1/3", "2/3", 0], ["P", "1a", 0, 0, 0], ["S", "6k", 0.3266, 0, 0.2267]], "relaxed_in": "r²SCAN+rVV10", "starting_structure": "a calculated one from the Alexandria database"}, "ground_state": {"method": "r²SCAN+rVV10", "program": "dft", "energy_above_hull_meV_per_atom": 34, "magnetic_order": "antiferromagnetic"}, "notes_on_the_results": {"notes": ["Every transition is moved down by 0.10 eV, which makes the least direct gap 0.36 eV, as in HSE06. The band gap in HSE06 is 0.21 eV, and without phonons nothing is absorbed between the two.", "The transition across r²SCAN+rVV10's least direct gap is weak: its Kane energy 2|p|²/m is 0.03 eV, as a mean over polarisations (0.04 across c and 0.01 along c). The first transition at that point whose mean Kane energy is 1 eV or more lies 1.57 eV higher.", "The polarisations' onsets lie close together: their spread, from where one reaches 1 per μm to where all do, is 0.03 eV.", "Up to 7 eV, the mean ε₂, smoothed, has peaks of 20 at 0.6 eV, 13 at 2.2 eV and 9.0 at 5.8 eV.", "Light of 589 nm lies above the direct gap, so the index there is the real part of a complex one, which we haven't tested and which can change fast with the wavelength. The mean index doesn't rise from 656 nm to 486, where it is 3.84 and 3.03, so it has no Abbe number.", "Sunlight (AM1.5G) offers 69.0 mA/cm² above the band gap of 0.21 eV, of which a film 500 nm thick on a mirror, with no reflection at its front, absorbs 67.3 by direct transitions. With only the radiative loss of a perfect absorber with that gap, a film's efficiency would be 1.8%."]}, "run_times": {"this_property": ["HSE06 single point with band energies (18 atoms, 32 k-points, bands at 3 k-points, spin-polarised): 45 s on 16 vCPUs (Intel Xeon).", "PBEsol+U single point, 6 runs (18 atoms, 12 k-points, spin-polarised): 7 to 13 s each on 4 vCPUs (AMD EPYC), summing to 60 s.", "PBEsol+U search for the lowest filling of the orbitals (18 atoms, 12 k-points, spin-polarised, light settings): 12 s on 4 vCPUs (AMD EPYC).", "HSE06 single point with band energies (18 atoms, 32 k-points, bands at 3 k-points, spin-polarised): 2.9 min on 16 vCPUs (AMD EPYC).", "r²SCAN+rVV10 single point with independent-particle optics, 2 runs (18 atoms, 324 k-points, spin-polarised): 32 s (1 k-point for the optics, 42 empty bands) and 6.7 min (85 empty bands) on 16 vCPUs (AMD EPYC).", "Together these used 3.0 vCPU-hours."]}}